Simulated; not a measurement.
{"material": "amorphous Ba₀.₉Al₀.₁O₁.₀₅ on 4H-SiC", "family": "amorphous insulators on GaN and silicon carbide", "design": {"channel": "4H-SiC", "host": "Ba", "guest": "Al", "share": 0.1, "nitrogen": 0}, "what": "one periodic stack of amorphous Ba₀.₉Al₀.₁O₁.₀₅ and 4H-SiC(0001), with two interfaces", "formula": "Al4Ba37C120H24O55Si120", "method": "Quenched from the melt with the learned potential PET-MAD, and partly relaxed in r²SCAN with the channel's inner planes held. The barriers use this stack's line-up, HSE06 edges for the channel, and dielectric-dependent PBE0 edges for the vibrating glass. The channel is two mirrored halves, whose backs are capped with hydrogen and face each other across a gap.", "check_against_measurements": {"summary": "Barriers for holes were compared with 18 photoemission values from three groups, mostly of simple oxides on GaN. A change of insulator within one group's values was 0.63 eV off, against 1.03 eV for predicting no change, but among the metal oxides alone it was hardly better than predicting no change. Barriers for electrons failed the same check (1.6 eV off, no better than no change), and oxynitrides, the interface's own dipole and the other properties are unchecked.", "properties": {"barrier for holes": {"bar": "missed, with an error in a change of 0.63 eV, where 0.5 was allowed and predicting no change gives 1.03", "least_change_taken_as_resolved": "0.65 eV"}}, "failed": {"barrier for electrons": "an error in a change of 1.63 eV, against a bar of 0.50 and 1.60 for predicting no change"}}, "known_limit": "Against 12 measured cases on GaN and SiC, ten of this method's conduction edges were within about 0.8 eV, as often high as low. MgO's was about 3 eV too low, and that of an oxide of Al and Ti 1.5 eV too high. So a change in the barrier for electrons between insulators was no better than predicting none.", "caveats": ["By our own rule, a cell is partly crystallised if its cations' strongest Bragg peak is over half a perfect crystal's. Glassy ones have 0.15 to 0.4 of it, and some lie between.", "The hybrid's gaps of these glasses can miss those of real films by about 2 eV either way. Silica's is 9.9 eV against a measured 8.9 (Afanas'ev and Stesmans, 2000), and MgO's barriers on GaN are 2.3 eV for holes and 0.1 for electrons, against a measured 1.2 and 2.8 (Supardan and colleagues, 2019)."], "quench_ps": 13.8, "partly_crystallised": false, "strongest_bragg_peak_of_the_cations": 0.464, "barriers_ev": {"electrons": -1.265, "holes": 2.239}, "r2scan_gap_at_one_k_point_ev": 0.751, "largest_force_left_ev_angstrom": 0.263, "structure_from_learned_potential": {"lattice_angstrom": [[9.228, 5.328, 0.0], [-9.228, 5.328, 0.0], [0.0, 0.0, 52.251]], "sites_fractional": [["Si", 0.9988, 0.5013, 0.5273], ["Si", 0.1628, 0.8397, 0.5246], ["Si", 0.0019, 0.0036, 0.5257], ["Si", 0.1762, 0.3371, 0.5254], ["Si", 0.3314, 0.6653, 0.5259], ["Si", 0.3332, 0.167, 0.5124], ["Si", 0.5034, 0.5002, 0.526], ["Si", 0.6635, 0.8325, 0.5267], ["Si", 0.4948, 0.9953, 0.5254], ["Si", 0.6601, 0.3219, 0.5256], ["Si", 0.8338, 0.6715, 0.5254], ["Si", 0.8327, 0.1645, 0.5271], ["C", 0.1643, 0.6691, 0.5138], ["C", 0.3326, 0.9992, 0.511], ["C", 0.1661, 0.168, 0.5113], ["C", 0.3375, 0.5021, 0.5128], ["C", 0.4976, 0.8314, 0.5131], ["C", 0.5015, 0.3342, 0.5116], ["C", 0.666, 0.6673, 0.5131], ["C", 0.8328, 0.9996, 0.5137], ["C", 0.6655, 0.1613, 0.513], ["C", 0.8294, 0.4972, 0.5144], ["C", 0.9982, 0.8364, 0.5121], ["C", 0.0028, 0.3344, 0.5146], ["Si", 0.1655, 0.6664, 0.4772], ["Si", 0.3333, 0.9979, 0.475], ["Si", 0.1644, 0.1668, 0.4751], ["Si", 0.3343, 0.5014, 0.4768], ["Si", 0.5002, 0.8329, 0.477], ["Si", 0.5024, 0.3357, 0.4752], ["Si", 0.6664, 0.6675, 0.477], ["Si", 0.8324, 0.9993, 0.4773], ["Si", 0.6674, 0.1655, 0.4769], ["Si", 0.8332, 0.4994, 0.4774], ["Si", 0.9986, 0.8332, 0.4765], ["Si", 0.0003, 0.3341, 0.4776], ["C", 0.1667, 0.5, 0.4643], ["C", 0.3333, 0.8333, 0.4643], ["C", 0.1667, 1.0, 0.4643], ["C", 0.3333, 0.3333, 0.4643], ["C", 0.5, 0.6667, 0.4643], ["C", 0.5, 0.1667, 0.4643], ["C", 0.6667, 0.5, 0.4643], ["C", 0.8333, 0.8333, 0.4643], ["C", 0.6667, 1.0, 0.4643], ["C", 0.8333, 0.3333, 0.4643], ["C", 0.0, 0.6667, 0.4643], ["C", 0.0, 0.1667, 0.4643], ["Si", 0.1667, 0.5, 0.4281], ["Si", 0.3333, 0.8333, 0.4281], ["Si", 0.1667, 1.0, 0.4281], ["Si", 0.3333, 0.3333, 0.4281], ["Si", 0.5, 0.6667, 0.4281], ["Si", 0.5, 0.1667, 0.4281], ["Si", 0.6667, 0.5, 0.4281], ["Si", 0.8333, 0.8333, 0.4281], ["Si", 0.6667, 1.0, 0.4281], ["Si", 0.8333, 0.3333, 0.4281], ["Si", 0.0, 0.6667, 0.4281], ["Si", 0.0, 0.1667, 0.4281], ["C", 0.1667, 0.6667, 0.416], ["C", 0.3333, 0.0, 0.416], ["C", 0.1667, 0.1667, 0.416], ["C", 0.3333, 0.5, 0.416], ["C", 0.5, 0.8333, 0.416], ["C", 0.5, 0.3333, 0.416], ["C", 0.6667, 0.6667, 0.416], ["C", 0.8333, 0.0, 0.416], ["C", 0.6667, 0.1667, 0.416], ["C", 0.8333, 0.5, 0.416], ["C", 0.0, 0.8333, 0.416], ["C", 0.0, 0.3333, 0.416], ["Si", 0.1667, 0.6667, 0.3799], ["Si", 0.3333, 0.0, 0.3799], ["Si", 0.1667, 0.1667, 0.3799], ["Si", 0.3333, 0.5, 0.3799], ["Si", 0.5, 0.8333, 0.3799], ["Si", 0.5, 0.3333, 0.3799], ["Si", 0.6667, 0.6667, 0.3799], ["Si", 0.8333, 0.0, 0.3799], ["Si", 0.6667, 0.1667, 0.3799], ["Si", 0.8333, 0.5, 0.3799], ["Si", 0.0, 0.8333, 0.3799], ["Si", 0.0, 0.3333, 0.3799], ["C", 1.0, 0.5, 0.368], ["C", 0.1667, 0.8333, 0.368], ["C", 0.0, 0.0, 0.368], ["C", 0.1667, 0.3333, 0.368], ["C", 0.3333, 0.6667, 0.368], ["C", 0.3333, 0.1667, 0.368], ["C", 0.5, 0.5, 0.368], ["C", 0.6667, 0.8333, 0.368], ["C", 0.5, 1.0, 0.368], ["C", 0.6667, 0.3333, 0.368], ["C", 0.8333, 0.6667, 0.368], ["C", 0.8333, 0.1667, 0.368], ["Si", 1.0, 0.5, 0.3317], ["Si", 0.1667, 0.8333, 0.3317], ["Si", 0.0, 0.0, 0.3317], ["Si", 0.1667, 0.3333, 0.3317], ["Si", 0.3333, 0.6667, 0.3317], ["Si", 0.3333, 0.1667, 0.3317], ["Si", 0.5, 0.5, 0.3317], ["Si", 0.6667, 0.8333, 0.3317], ["Si", 0.5, 1.0, 0.3317], ["Si", 0.6667, 0.3333, 0.3317], ["Si", 0.8333, 0.6667, 0.3317], ["Si", 0.8333, 0.1667, 0.3317], ["C", 0.1667, 0.6667, 0.3197], ["C", 0.3333, 0.0, 0.3197], ["C", 0.1667, 0.1667, 0.3197], ["C", 0.3333, 0.5, 0.3197], ["C", 0.5, 0.8333, 0.3197], ["C", 0.5, 0.3333, 0.3197], ["C", 0.6667, 0.6667, 0.3197], ["C", 0.8333, 0.0, 0.3197], ["C", 0.6667, 0.1667, 0.3197], ["C", 0.8333, 0.5, 0.3197], ["C", 0.0, 0.8333, 0.3197], ["C", 0.0, 0.3333, 0.3197], ["H", 0.1667, 0.6667, 0.2992], ["H", 0.3333, 0.0, 0.2992], ["H", 0.1667, 0.1667, 0.2992], ["H", 0.3333, 0.5, 0.2992], ["H", 0.5, 0.8333, 0.2992], ["H", 0.5, 0.3333, 0.2992], ["H", 0.6667, 0.6667, 0.2992], ["H", 0.8333, 0.0, 0.2992], ["H", 0.6667, 0.1667, 0.2992], ["H", 0.8333, 0.5, 0.2992], ["H", 0.0, 0.8333, 0.2992], ["H", 0.0, 0.3333, 0.2992], ["Si", 0.9998, 0.4993, 0.0115], ["Si", 0.1719, 0.8312, 0.9999], ["Si", 0.9986, 0.0004, 0.9993], ["Si", 0.1627, 0.3302, 0.9994], ["Si", 0.3287, 0.6556, 0.9995], ["Si", 0.3298, 0.164, 0.9975], ["Si", 0.4985, 0.4964, 0.9983], ["Si", 0.6642, 0.8305, 0.9964], ["Si", 0.5006, 0.0005, 0.9984], ["Si", 0.6676, 0.3363, 0.9988], ["Si", 0.8437, 0.6717, 0.9991], ["Si", 0.8297, 0.1722, 0.9993], ["C", 0.1685, 0.6655, 0.0135], ["C", 0.3343, 0.0002, 0.0113], ["C", 0.1656, 0.1658, 0.0115], ["C", 0.3322, 0.4946, 0.0121], ["C", 0.4971, 0.8292, 0.0103], ["C", 0.4986, 0.3309, 0.0109], ["C", 0.6698, 0.6664, 0.0101], ["C", 0.8296, 0.0009, 0.0105], ["C", 0.6644, 0.1685, 0.0118], ["C", 0.833, 0.5011, 0.0128], ["C", 0.0054, 0.836, 0.0119], ["C", 0.9987, 0.3314, 0.0135], ["Si", 0.1688, 0.6683, 0.0496], ["Si", 0.3337, 0.001, 0.0475], ["Si", 0.1674, 0.1666, 0.0476], ["Si", 0.3341, 0.4989, 0.0479], ["Si", 0.5003, 0.8327, 0.0471], ["Si", 0.4989, 0.3321, 0.0473], ["Si", 0.6672, 0.6674, 0.047], ["Si", 0.8316, 0.9994, 0.0472], ["Si", 0.6652, 0.1662, 0.0477], ["Si", 0.8312, 0.5001, 0.0493], ["Si", 0.001, 0.8347, 0.0479], ["Si", 0.9998, 0.3311, 0.0495], ["C", 0.1667, 0.5, 0.0601], ["C", 0.3333, 0.8333, 0.0601], ["C", 0.1667, 1.0, 0.0601], ["C", 0.3333, 0.3333, 0.0601], ["C", 0.5, 0.6667, 0.0601], ["C", 0.5, 0.1667, 0.0601], ["C", 0.6667, 0.5, 0.0601], ["C", 0.8333, 0.8333, 0.0601], ["C", 0.6667, 1.0, 0.0601], ["C", 0.8333, 0.3333, 0.0601], ["C", 0.0, 0.6667, 0.0601], ["C", 0.0, 0.1667, 0.0601], ["Si", 0.1667, 0.5, 0.0964], ["Si", 0.3333, 0.8333, 0.0964], ["Si", 0.1667, 1.0, 0.0964], ["Si", 0.3333, 0.3333, 0.0964], ["Si", 0.5, 0.6667, 0.0964], ["Si", 0.5, 0.1667, 0.0964], ["Si", 0.6667, 0.5, 0.0964], ["Si", 0.8333, 0.8333, 0.0964], ["Si", 0.6667, 1.0, 0.0964], ["Si", 0.8333, 0.3333, 0.0964], ["Si", 0.0, 0.6667, 0.0964], ["Si", 0.0, 0.1667, 0.0964], ["C", 0.1667, 0.6667, 0.1084], ["C", 0.3333, 0.0, 0.1084], ["C", 0.1667, 0.1667, 0.1084], ["C", 0.3333, 0.5, 0.1084], ["C", 0.5, 0.8333, 0.1084], ["C", 0.5, 0.3333, 0.1084], ["C", 0.6667, 0.6667, 0.1084], ["C", 0.8333, 0.0, 0.1084], ["C", 0.6667, 0.1667, 0.1084], ["C", 0.8333, 0.5, 0.1084], ["C", 0.0, 0.8333, 0.1084], ["C", 0.0, 0.3333, 0.1084], ["Si", 0.1667, 0.6667, 0.1446], ["Si", 0.3333, 0.0, 0.1446], ["Si", 0.1667, 0.1667, 0.1446], ["Si", 0.3333, 0.5, 0.1446], ["Si", 0.5, 0.8333, 0.1446], ["Si", 0.5, 0.3333, 0.1446], ["Si", 0.6667, 0.6667, 0.1446], ["Si", 0.8333, 0.0, 0.1446], ["Si", 0.6667, 0.1667, 0.1446], ["Si", 0.8333, 0.5, 0.1446], ["Si", 0.0, 0.8333, 0.1446], ["Si", 0.0, 0.3333, 0.1446], ["C", 1.0, 0.5, 0.1565], ["C", 0.1667, 0.8333, 0.1565], ["C", 0.0, 0.0, 0.1565], ["C", 0.1667, 0.3333, 0.1565], ["C", 0.3333, 0.6667, 0.1565], ["C", 0.3333, 0.1667, 0.1565], ["C", 0.5, 0.5, 0.1565], ["C", 0.6667, 0.8333, 0.1565], ["C", 0.5, 1.0, 0.1565], ["C", 0.6667, 0.3333, 0.1565], ["C", 0.8333, 0.6667, 0.1565], ["C", 0.8333, 0.1667, 0.1565], ["Si", 1.0, 0.5, 0.1928], ["Si", 0.1667, 0.8333, 0.1928], ["Si", 0.0, 0.0, 0.1928], ["Si", 0.1667, 0.3333, 0.1928], ["Si", 0.3333, 0.6667, 0.1928], ["Si", 0.3333, 0.1667, 0.1928], ["Si", 0.5, 0.5, 0.1928], ["Si", 0.6667, 0.8333, 0.1928], ["Si", 0.5, 1.0, 0.1928], ["Si", 0.6667, 0.3333, 0.1928], ["Si", 0.8333, 0.6667, 0.1928], ["Si", 0.8333, 0.1667, 0.1928], ["C", 0.1667, 0.6667, 0.2048], ["C", 0.3333, 0.0, 0.2048], ["C", 0.1667, 0.1667, 0.2048], ["C", 0.3333, 0.5, 0.2048], ["C", 0.5, 0.8333, 0.2048], ["C", 0.5, 0.3333, 0.2048], ["C", 0.6667, 0.6667, 0.2048], ["C", 0.8333, 0.0, 0.2048], ["C", 0.6667, 0.1667, 0.2048], ["C", 0.8333, 0.5, 0.2048], ["C", 0.0, 0.8333, 0.2048], ["C", 0.0, 0.3333, 0.2048], ["H", 0.1667, 0.6667, 0.2253], ["H", 0.3333, 0.0, 0.2253], ["H", 0.1667, 0.1667, 0.2253], ["H", 0.3333, 0.5, 0.2253], ["H", 0.5, 0.8333, 0.2253], ["H", 0.5, 0.3333, 0.2253], ["H", 0.6667, 0.6667, 0.2253], ["H", 0.8333, 0.0, 0.2253], ["H", 0.6667, 0.1667, 0.2253], ["H", 0.8333, 0.5, 0.2253], ["H", 0.0, 0.8333, 0.2253], ["H", 0.0, 0.3333, 0.2253], ["O", 0.4794, 0.9117, 0.6975], ["Ba", 0.9958, 0.4931, 0.9522], ["Ba", 0.4056, 0.6275, 0.7875], ["Ba", 0.7581, 0.4905, 0.585], ["O", 0.1402, 0.1363, 0.839], ["O", 0.2123, 0.7699, 0.6714], ["O", 0.5772, 0.8713, 0.6228], ["Ba", 0.5716, 0.5751, 0.725], ["Ba", 0.2866, 0.3722, 0.9339], ["O", 0.3636, 0.5142, 0.6933], ["O", 0.0689, 0.1638, 0.9036], ["Ba", 0.8566, 0.0555, 0.9387], ["O", 0.6669, 0.6019, 0.6207], ["O", 0.1815, 0.5499, 0.9097], ["O", 0.4871, 0.7595, 0.7435], ["Ba", 0.7741, 0.5414, 0.8713], ["Ba", 0.411, 0.2439, 0.8529], ["O", 0.7948, 0.5773, 0.6686], ["Ba", 0.1778, 0.3021, 0.6749], ["Ba", 0.0418, 0.3261, 0.5857], ["O", 0.9925, 0.9951, 0.9685], ["Ba", 0.1902, 0.7318, 0.5851], ["O", 0.2167, 0.8392, 0.8931], ["O", 0.4074, 0.1355, 0.6128], ["Al", 0.315, 0.9213, 0.6935], ["Ba", 0.337, 0.1677, 0.5696], ["O", 0.4586, 0.4436, 0.7669], ["Ba", 0.1377, 0.7532, 0.8296], ["O", 0.6258, 0.2902, 0.5558], ["Ba", 0.9278, 0.1061, 0.7374], ["Ba", 0.5488, 0.2987, 0.6506], ["O", 0.2452, 0.7501, 0.7886], ["O", 0.9981, 0.5048, 0.559], ["O", 0.8272, 0.5736, 0.733], ["O", 0.5468, 0.3888, 0.9004], ["O", 0.3316, 0.0797, 0.6788], ["Ba", 0.229, 0.6184, 0.7206], ["O", 0.6896, 0.3648, 0.9682], ["Ba", 0.4022, 0.6896, 0.6556], ["O", 0.2031, 0.3308, 0.5559], ["O", 0.7393, 0.8934, 0.7096], ["Ba", 0.5258, 0.2036, 0.9367], ["Ba", 0.4019, 0.7983, 0.9378], ["Al", 0.1041, 0.6476, 0.8945], ["Ba", 0.0966, 0.8959, 0.9383], ["O", 0.5989, 0.8407, 0.8122], ["O", 0.9027, 0.8697, 0.6492], ["O", 0.752, 0.2521, 0.6578], ["Ba", 0.0416, 0.77, 0.7622], ["O", 0.5132, 0.4817, 0.5565], ["Ba", 0.2629, 0.2052, 0.7898], ["Ba", 0.9348, 0.7835, 0.6983], ["O", 0.132, 0.3234, 0.9692], ["Ba", 0.0437, 0.962, 0.8763], ["O", 0.8299, 0.164, 0.5583], ["O", 0.1686, 0.8745, 0.5548], ["O", 0.6563, 0.8294, 0.5578], ["O", 0.8435, 0.6903, 0.5562], ["O", 0.8755, 0.6715, 0.9688], ["O", 0.5064, 0.4845, 0.8334], ["O", 0.3222, 0.1578, 0.9662], ["Ba", 0.1833, 0.9445, 0.6395], ["O", 0.9649, 0.6757, 0.6214], ["O", 0.0402, 0.5575, 0.8642], ["O", 0.7815, 0.7819, 0.8718], ["O", 0.4605, 0.9829, 0.5555], ["Ba", 0.5061, 0.9876, 0.783], ["O", 0.507, 0.0079, 0.9674], ["Ba", 0.7704, 0.3272, 0.7107], ["Ba", 0.8719, 0.9145, 0.8122], ["O", 0.9022, 0.6952, 0.8112], ["O", 0.3232, 0.6543, 0.5568], ["Ba", 0.6151, 0.0694, 0.5912], ["Ba", 0.7386, 0.0053, 0.6602], ["Ba", 0.4781, 0.6248, 0.5903], ["O", 0.8371, 0.2072, 0.9691], ["O", 0.9471, 0.6209, 0.9122], ["Ba", 0.6919, 0.6116, 0.9368], ["O", 0.202, 0.8556, 0.7211], ["O", 0.1855, 0.8069, 0.9696], ["O", 0.0207, 0.0045, 0.7717], ["O", 0.6598, 0.8264, 0.9649], ["Al", 0.8224, 0.6822, 0.6401], ["Ba", 0.9894, 0.502, 0.6539], ["Ba", 0.6563, 0.4581, 0.7948], ["O", 0.1895, 0.4546, 0.6352], ["Al", 0.5911, 0.91, 0.7228], ["O", 0.6769, 0.0773, 0.7405], ["Ba", 0.5454, 0.711, 0.8543], ["Ba", 0.0999, 0.3498, 0.8712], ["O", 0.0262, 0.0306, 0.5561], ["Ba", 0.8574, 0.8765, 0.5876], ["O", 0.2966, 0.625, 0.9693], ["O", 0.4712, 0.1806, 0.8077], ["O", 0.0146, 0.3449, 0.7072], ["O", 0.4903, 0.49, 0.9674]]}, "structure_after_r2scan": {"lattice_angstrom": [[9.228, 5.328, 0.0], [-9.228, 5.328, 0.0], [0.0, 0.0, 52.251]], "sites_fractional": [["Si", 0.0008, 0.5018, 0.5269], ["Si", 0.1621, 0.8384, 0.5244], ["Si", 0.0018, 0.0027, 0.5253], ["Si", 0.1761, 0.336, 0.525], ["Si", 0.3332, 0.664, 0.5257], ["Si", 0.3328, 0.1663, 0.513], ["Si", 0.5029, 0.4988, 0.5255], ["Si", 0.6642, 0.8322, 0.5265], ["Si", 0.4947, 0.9945, 0.5251], ["Si", 0.66, 0.3215, 0.5255], ["Si", 0.8328, 0.6699, 0.5253], ["Si", 0.8331, 0.1646, 0.5266], ["C", 0.1662, 0.6691, 0.5139], ["C", 0.3322, 0.9986, 0.5111], ["C", 0.1658, 0.167, 0.5112], ["C", 0.3372, 0.5011, 0.5126], ["C", 0.4983, 0.8311, 0.5132], ["C", 0.5015, 0.3331, 0.5115], ["C", 0.6659, 0.6668, 0.5131], ["C", 0.8329, 0.9992, 0.5137], ["C", 0.6654, 0.1609, 0.513], ["C", 0.83, 0.4967, 0.5146], ["C", 0.9974, 0.8347, 0.5121], ["C", 0.003, 0.3341, 0.5145], ["Si", 0.1659, 0.6665, 0.4772], ["Si", 0.3333, 0.9981, 0.475], ["Si", 0.1645, 0.1666, 0.475], ["Si", 0.3344, 0.5012, 0.4767], ["Si", 0.5005, 0.8329, 0.477], ["Si", 0.502, 0.3352, 0.4752], ["Si", 0.6663, 0.6674, 0.477], ["Si", 0.8324, 0.9991, 0.4773], ["Si", 0.6673, 0.1652, 0.4769], ["Si", 0.8331, 0.4991, 0.4775], ["Si", 0.9984, 0.8329, 0.4765], ["Si", 0.0006, 0.334, 0.4775], ["C", 0.1667, 0.5, 0.4643], ["C", 0.3333, 0.8333, 0.4643], ["C", 0.1667, 1.0, 0.4643], ["C", 0.3333, 0.3333, 0.4643], ["C", 0.5, 0.6667, 0.4643], ["C", 0.5, 0.1667, 0.4643], ["C", 0.6667, 0.5, 0.4643], ["C", 0.8333, 0.8333, 0.4643], ["C", 0.6667, 1.0, 0.4643], ["C", 0.8333, 0.3333, 0.4643], ["C", 0.0, 0.6667, 0.4643], ["C", 0.0, 0.1667, 0.4643], ["Si", 0.1667, 0.5, 0.4281], ["Si", 0.3333, 0.8333, 0.4281], ["Si", 0.1667, 1.0, 0.4281], ["Si", 0.3333, 0.3333, 0.4281], ["Si", 0.5, 0.6667, 0.4281], ["Si", 0.5, 0.1667, 0.4281], ["Si", 0.6667, 0.5, 0.4281], ["Si", 0.8333, 0.8333, 0.4281], ["Si", 0.6667, 1.0, 0.4281], ["Si", 0.8333, 0.3333, 0.4281], ["Si", 0.0, 0.6667, 0.4281], ["Si", 0.0, 0.1667, 0.4281], ["C", 0.1667, 0.6667, 0.416], ["C", 0.3333, 0.0, 0.416], ["C", 0.1667, 0.1667, 0.416], ["C", 0.3333, 0.5, 0.416], ["C", 0.5, 0.8333, 0.416], ["C", 0.5, 0.3333, 0.416], ["C", 0.6667, 0.6667, 0.416], ["C", 0.8333, 0.0, 0.416], ["C", 0.6667, 0.1667, 0.416], ["C", 0.8333, 0.5, 0.416], ["C", 0.0, 0.8333, 0.416], ["C", 0.0, 0.3333, 0.416], ["Si", 0.1667, 0.6667, 0.3799], ["Si", 0.3333, 0.0, 0.3799], ["Si", 0.1667, 0.1667, 0.3799], ["Si", 0.3333, 0.5, 0.3799], ["Si", 0.5, 0.8333, 0.3799], ["Si", 0.5, 0.3333, 0.3799], ["Si", 0.6667, 0.6667, 0.3799], ["Si", 0.8333, 0.0, 0.3799], ["Si", 0.6667, 0.1667, 0.3799], ["Si", 0.8333, 0.5, 0.3799], ["Si", 0.0, 0.8333, 0.3799], ["Si", 0.0, 0.3333, 0.3799], ["C", 1.0, 0.5, 0.368], ["C", 0.1667, 0.8333, 0.368], ["C", 0.0, 0.0, 0.368], ["C", 0.1667, 0.3333, 0.368], ["C", 0.3333, 0.6667, 0.368], ["C", 0.3333, 0.1667, 0.368], ["C", 0.5, 0.5, 0.368], ["C", 0.6667, 0.8333, 0.368], ["C", 0.5, 1.0, 0.368], ["C", 0.6667, 0.3333, 0.368], ["C", 0.8333, 0.6667, 0.368], ["C", 0.8333, 0.1667, 0.368], ["Si", 1.0, 0.5, 0.3317], ["Si", 0.1667, 0.8333, 0.3317], ["Si", 0.0, 0.0, 0.3317], ["Si", 0.1667, 0.3333, 0.3317], ["Si", 0.3333, 0.6667, 0.3317], ["Si", 0.3333, 0.1667, 0.3317], ["Si", 0.5, 0.5, 0.3317], ["Si", 0.6667, 0.8333, 0.3317], ["Si", 0.5, 1.0, 0.3317], ["Si", 0.6667, 0.3333, 0.3317], ["Si", 0.8333, 0.6667, 0.3317], ["Si", 0.8333, 0.1667, 0.3317], ["C", 0.1667, 0.6667, 0.3197], ["C", 0.3333, 0.0, 0.3197], ["C", 0.1667, 0.1667, 0.3197], ["C", 0.3333, 0.5, 0.3197], ["C", 0.5, 0.8333, 0.3197], ["C", 0.5, 0.3333, 0.3197], ["C", 0.6667, 0.6667, 0.3197], ["C", 0.8333, 0.0, 0.3197], ["C", 0.6667, 0.1667, 0.3197], ["C", 0.8333, 0.5, 0.3197], ["C", 0.0, 0.8333, 0.3197], ["C", 0.0, 0.3333, 0.3197], ["H", 0.1667, 0.6667, 0.2992], ["H", 0.3333, 0.0, 0.2992], ["H", 0.1667, 0.1667, 0.2992], ["H", 0.3333, 0.5, 0.2992], ["H", 0.5, 0.8333, 0.2992], ["H", 0.5, 0.3333, 0.2992], ["H", 0.6667, 0.6667, 0.2992], ["H", 0.8333, 0.0, 0.2992], ["H", 0.6667, 0.1667, 0.2992], ["H", 0.8333, 0.5, 0.2992], ["H", 0.0, 0.8333, 0.2992], ["H", 0.0, 0.3333, 0.2992], ["Si", 0.0001, 0.4986, 0.0111], ["Si", 0.1703, 0.8316, 0.0002], ["Si", 0.9999, 0.9988, 0.9994], ["Si", 0.162, 0.3289, 0.9992], ["Si", 0.3286, 0.6563, 0.9992], ["Si", 0.3308, 0.1659, 0.998], ["Si", 0.5011, 0.4982, 0.9981], ["Si", 0.667, 0.8342, 0.9969], ["Si", 0.4997, 0.0037, 0.9986], ["Si", 0.6702, 0.3377, 0.9996], ["Si", 0.8431, 0.6712, 0.9995], ["Si", 0.8293, 0.1727, 0.9993], ["C", 0.1687, 0.6654, 0.0132], ["C", 0.3335, 0.0008, 0.0115], ["C", 0.1656, 0.1657, 0.0114], ["C", 0.3327, 0.4949, 0.0114], ["C", 0.4975, 0.8311, 0.0098], ["C", 0.5, 0.3325, 0.0109], ["C", 0.67, 0.6679, 0.01], ["C", 0.832, 0.0023, 0.0103], ["C", 0.6645, 0.1683, 0.012], ["C", 0.8342, 0.502, 0.0133], ["C", 0.0046, 0.8355, 0.0122], ["C", 0.9992, 0.3312, 0.0132], ["Si", 0.1685, 0.6679, 0.0495], ["Si", 0.3334, 0.0011, 0.0476], ["Si", 0.1673, 0.1666, 0.0476], ["Si", 0.334, 0.4987, 0.0476], ["Si", 0.5001, 0.8328, 0.047], ["Si", 0.4991, 0.3323, 0.0473], ["Si", 0.6673, 0.6676, 0.047], ["Si", 0.8322, 0.9998, 0.0472], ["Si", 0.6652, 0.1661, 0.0479], ["Si", 0.8318, 0.5002, 0.0495], ["Si", 0.001, 0.8346, 0.048], ["Si", 0.9999, 0.3313, 0.0495], ["C", 0.1667, 0.5, 0.0601], ["C", 0.3333, 0.8333, 0.0601], ["C", 0.1667, 1.0, 0.0601], ["C", 0.3333, 0.3333, 0.0601], ["C", 0.5, 0.6667, 0.0601], ["C", 0.5, 0.1667, 0.0601], ["C", 0.6667, 0.5, 0.0601], ["C", 0.8333, 0.8333, 0.0601], ["C", 0.6667, 1.0, 0.0601], ["C", 0.8333, 0.3333, 0.0601], ["C", 0.0, 0.6667, 0.0601], ["C", 0.0, 0.1667, 0.0601], ["Si", 0.1667, 0.5, 0.0964], ["Si", 0.3333, 0.8333, 0.0964], ["Si", 0.1667, 1.0, 0.0964], ["Si", 0.3333, 0.3333, 0.0964], ["Si", 0.5, 0.6667, 0.0964], ["Si", 0.5, 0.1667, 0.0964], ["Si", 0.6667, 0.5, 0.0964], ["Si", 0.8333, 0.8333, 0.0964], ["Si", 0.6667, 1.0, 0.0964], ["Si", 0.8333, 0.3333, 0.0964], ["Si", 0.0, 0.6667, 0.0964], ["Si", 0.0, 0.1667, 0.0964], ["C", 0.1667, 0.6667, 0.1084], ["C", 0.3333, 0.0, 0.1084], ["C", 0.1667, 0.1667, 0.1084], ["C", 0.3333, 0.5, 0.1084], ["C", 0.5, 0.8333, 0.1084], ["C", 0.5, 0.3333, 0.1084], ["C", 0.6667, 0.6667, 0.1084], ["C", 0.8333, 0.0, 0.1084], ["C", 0.6667, 0.1667, 0.1084], ["C", 0.8333, 0.5, 0.1084], ["C", 0.0, 0.8333, 0.1084], ["C", 0.0, 0.3333, 0.1084], ["Si", 0.1667, 0.6667, 0.1446], ["Si", 0.3333, 0.0, 0.1446], ["Si", 0.1667, 0.1667, 0.1446], ["Si", 0.3333, 0.5, 0.1446], ["Si", 0.5, 0.8333, 0.1446], ["Si", 0.5, 0.3333, 0.1446], ["Si", 0.6667, 0.6667, 0.1446], ["Si", 0.8333, 0.0, 0.1446], ["Si", 0.6667, 0.1667, 0.1446], ["Si", 0.8333, 0.5, 0.1446], ["Si", 0.0, 0.8333, 0.1446], ["Si", 0.0, 0.3333, 0.1446], ["C", 1.0, 0.5, 0.1565], ["C", 0.1667, 0.8333, 0.1565], ["C", 0.0, 0.0, 0.1565], ["C", 0.1667, 0.3333, 0.1565], ["C", 0.3333, 0.6667, 0.1565], ["C", 0.3333, 0.1667, 0.1565], ["C", 0.5, 0.5, 0.1565], ["C", 0.6667, 0.8333, 0.1565], ["C", 0.5, 1.0, 0.1565], ["C", 0.6667, 0.3333, 0.1565], ["C", 0.8333, 0.6667, 0.1565], ["C", 0.8333, 0.1667, 0.1565], ["Si", 1.0, 0.5, 0.1928], ["Si", 0.1667, 0.8333, 0.1928], ["Si", 0.0, 0.0, 0.1928], ["Si", 0.1667, 0.3333, 0.1928], ["Si", 0.3333, 0.6667, 0.1928], ["Si", 0.3333, 0.1667, 0.1928], ["Si", 0.5, 0.5, 0.1928], ["Si", 0.6667, 0.8333, 0.1928], ["Si", 0.5, 1.0, 0.1928], ["Si", 0.6667, 0.3333, 0.1928], ["Si", 0.8333, 0.6667, 0.1928], ["Si", 0.8333, 0.1667, 0.1928], ["C", 0.1667, 0.6667, 0.2048], ["C", 0.3333, 0.0, 0.2048], ["C", 0.1667, 0.1667, 0.2048], ["C", 0.3333, 0.5, 0.2048], ["C", 0.5, 0.8333, 0.2048], ["C", 0.5, 0.3333, 0.2048], ["C", 0.6667, 0.6667, 0.2048], ["C", 0.8333, 0.0, 0.2048], ["C", 0.6667, 0.1667, 0.2048], ["C", 0.8333, 0.5, 0.2048], ["C", 0.0, 0.8333, 0.2048], ["C", 0.0, 0.3333, 0.2048], ["H", 0.1667, 0.6667, 0.2253], ["H", 0.3333, 0.0, 0.2253], ["H", 0.1667, 0.1667, 0.2253], ["H", 0.3333, 0.5, 0.2253], ["H", 0.5, 0.8333, 0.2253], ["H", 0.5, 0.3333, 0.2253], ["H", 0.6667, 0.6667, 0.2253], ["H", 0.8333, 0.0, 0.2253], ["H", 0.6667, 0.1667, 0.2253], ["H", 0.8333, 0.5, 0.2253], ["H", 0.0, 0.8333, 0.2253], ["H", 0.0, 0.3333, 0.2253], ["O", 0.4815, 0.9543, 0.6999], ["Ba", 0.9985, 0.5215, 0.9533], ["Ba", 0.4075, 0.682, 0.7915], ["Ba", 0.776, 0.4876, 0.5846], ["O", 0.1235, 0.1626, 0.8393], ["O", 0.2157, 0.7949, 0.6742], ["O", 0.5765, 0.8626, 0.6228], ["Ba", 0.586, 0.6342, 0.7298], ["Ba", 0.2975, 0.4133, 0.935], ["O", 0.3813, 0.5571, 0.6975], ["O", 0.1062, 0.216, 0.9018], ["Ba", 0.8934, 0.0864, 0.9396], ["O", 0.6642, 0.5658, 0.623], ["O", 0.2499, 0.6193, 0.9037], ["O", 0.4946, 0.8102, 0.7468], ["Ba", 0.802, 0.5832, 0.8749], ["Ba", 0.4136, 0.2747, 0.8584], ["O", 0.8061, 0.5684, 0.6714], ["Ba", 0.217, 0.3267, 0.6797], ["Ba", 0.042, 0.3287, 0.5844], ["O", 0.9968, 0.9879, 0.9683], ["Ba", 0.2163, 0.7477, 0.5841], ["O", 0.2096, 0.8746, 0.8845], ["O", 0.3962, 0.1149, 0.6126], ["Al", 0.3156, 0.9562, 0.6944], ["Ba", 0.3408, 0.1689, 0.5692], ["O", 0.4636, 0.497, 0.7719], ["Ba", 0.1456, 0.8046, 0.8329], ["O", 0.6265, 0.2898, 0.5559], ["Ba", 0.9337, 0.1486, 0.7366], ["Ba", 0.5556, 0.2914, 0.6473], ["O", 0.2603, 0.8196, 0.7907], ["O", 0.0054, 0.5082, 0.5586], ["O", 0.8413, 0.6207, 0.7362], ["O", 0.5725, 0.4033, 0.8977], ["O", 0.3217, 0.1056, 0.678], ["Ba", 0.2365, 0.6586, 0.7209], ["O", 0.6995, 0.3713, 0.9692], ["Ba", 0.3982, 0.708, 0.6567], ["O", 0.2027, 0.3289, 0.5556], ["O", 0.7393, 0.9315, 0.7116], ["Ba", 0.5354, 0.2278, 0.9384], ["Ba", 0.4422, 0.8143, 0.9402], ["Al", 0.1362, 0.6853, 0.8916], ["Ba", 0.1379, 0.9325, 0.9386], ["O", 0.603, 0.8851, 0.8174], ["O", 0.8888, 0.8523, 0.6497], ["O", 0.7658, 0.2446, 0.6467], ["Ba", 0.0606, 0.8299, 0.7634], ["O", 0.5114, 0.4782, 0.5561], ["Ba", 0.2727, 0.2553, 0.7947], ["Ba", 0.945, 0.8008, 0.6975], ["O", 0.1298, 0.317, 0.9686], ["Ba", 0.0318, 0.9912, 0.8774], ["O", 0.8324, 0.1661, 0.558], ["O", 0.1653, 0.8711, 0.5548], ["O", 0.6589, 0.8302, 0.5579], ["O", 0.8396, 0.6859, 0.5563], ["O", 0.8747, 0.6704, 0.9691], ["O", 0.454, 0.5094, 0.8382], ["O", 0.3236, 0.1623, 0.9666], ["Ba", 0.173, 0.9415, 0.6388], ["O", 0.9709, 0.6701, 0.6233], ["O", 0.0613, 0.5849, 0.8624], ["O", 0.7663, 0.8044, 0.8861], ["O", 0.459, 0.9805, 0.5555], ["Ba", 0.5224, 0.0429, 0.7865], ["O", 0.503, 0.0175, 0.9675], ["Ba", 0.7789, 0.3835, 0.7141], ["Ba", 0.8795, 0.9708, 0.813], ["O", 0.8944, 0.7448, 0.8203], ["O", 0.3288, 0.6513, 0.5568], ["Ba", 0.6216, 0.067, 0.5904], ["Ba", 0.7437, 0.0054, 0.659], ["Ba", 0.4845, 0.6167, 0.59], ["O", 0.8336, 0.2072, 0.9691], ["O", 0.9846, 0.6455, 0.9121], ["Ba", 0.7063, 0.6478, 0.9376], ["O", 0.2015, 0.8971, 0.7219], ["O", 0.1801, 0.8063, 0.9697], ["O", 0.0328, 0.0585, 0.7731], ["O", 0.6667, 0.8359, 0.9652], ["Al", 0.8217, 0.6645, 0.6416], ["Ba", 0.992, 0.4857, 0.6542], ["Ba", 0.6514, 0.5143, 0.8022], ["O", 0.2128, 0.4569, 0.6404], ["Al", 0.5956, 0.9564, 0.725], ["O", 0.6859, 0.1255, 0.7422], ["Ba", 0.5461, 0.7487, 0.8608], ["Ba", 0.1522, 0.4, 0.8668], ["O", 0.026, 0.0298, 0.5559], ["Ba", 0.8607, 0.8726, 0.5865], ["O", 0.2985, 0.6275, 0.9685], ["O", 0.4914, 0.239, 0.8123], ["O", 0.0177, 0.3863, 0.7079], ["O", 0.5002, 0.4963, 0.9669]]}, "definitions": "The barrier for holes is the channel's valence edge less the insulator's, and that for electrons is the insulator's conduction edge less the channel's. By our own rule, the glass's valence edge passes over one filled level for every 20 anions, which in oxides usually puts it 0.2 to 0.7 eV under the highest, and with nitrogen can put it further. Its conduction edge passes over up to as many empty levels that are spread over fewer than ten atoms.", "run_times": ["r²SCAN and HSE06 on the channel's crystal (8 atoms): 8 s on 16 vCPUs (Intel Xeon).", "melt, quench and vibrations of the glass with PET-MAD, 6 runs (90 atoms): 2,175 to 2,946 s each on 4 vCPUs (AMD EPYC).", "r²SCAN relaxation of the glass in the DFT code, 6 runs (90 atoms): 245 to 1,020 s each on 16 vCPUs (AMD EPYC, Intel Xeon).", "levels of the glass in the DFT code, once with HSE06 and twice with dielectric-dependent PBE0, 6 runs (90 atoms): 290 to 783 s each on 16 vCPUs (AMD EPYC, Intel Xeon).", "melt and quench of the insulator on the channel with PET-MAD, 10 runs (264 atoms): 1,151 to 4,107 s each on 16 vCPUs (AMD EPYC).", "r²SCAN relaxation of the stack in the DFT code, 10 runs (360 atoms): 385 to 1,014 s each on 16 vCPUs (AMD EPYC, Intel Xeon)."]}